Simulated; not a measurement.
{"material": "amorphous Ti₆₈Ta₃₂ oxide", "family": "optical oxide films and glasses", "design": {"base": "Ti", "second": "Ta", "second_percent": 32, "third": null, "third_percent": 0, "fourth": null, "fourth_percent": 0}, "nominal_atomic_percent": {"O": 68.35, "Ta": 10.13, "Ti": 21.52}, "method": "One cell of this glass, which learned potentials quenched from the melt and DFT then relaxed. One cell's values scatter about the glass's. Springs kept the hot anions from pairing. So fast a quench leaves more disorder than a real glass has, and the composition may really crystallise or unmix. VASP then calculated the cells in r²SCAN+rVV10 at one k-point, without spin. A cell counts as relaxed if no force is over 0.15 eV/Å. A learned potential proposes how the ions follow a strain or a field, and directions in which it slides are pinned. That can leave one cell's modulus a fifth too high. The moduli are Voigt's averages, an upper bound. Neighbours are counted within 1.32 times the cation's usual distance to its three nearest anions, and their means are over the cations. The mean bond length averages each kind of bond's median. The formation energy is from the elements' crystals and molecules, whose runs had their own cutoff and k-meshes, with no correction. The electrons' responses are plain r²SCAN's. The spectrum is of independent electrons on a finer mesh, with the empty bands raised by HSE06's shift. Tauc's line is fitted where α is 30,000 to 200,000 per cm, and no gap is given where it ends well below the cells' lowest transitions. The index is at 633 nm, from ε∞ in a finite field, with that spectrum's dispersion.", "check_against_measurements": {"summary": "Against measurements on dense films and bulk glasses of oxides and oxynitrides, this method's mean error, and its root-mean-square error in a change, were: density 1% low and 5% (45 cases); Young's modulus 18% low and 21% (29 cases); index 1% high and 3% (34 cases); dielectric constant κ 3% low and 37% (76 cases); Tauc gap 13% low and 23% (31 cases, and 1 with no value). Over amorphous materials of all sorts, they were 1% high and 2% for 50 bond lengths, and 1% high and 13% for 53 coordination numbers. No formation energy or thermal conductivity was compared.", "properties": {"density": {"bar": "met", "least_change_taken_as_resolved": "12%"}, "Young's modulus": {"bar": "missed, with an error in a change of 21% (23% among films), against a bar of 11% and 64% for predicting no change", "least_change_taken_as_resolved": "26%"}, "refractive index": {"bar": "missed, with an error in a change of 4.1% among films, against a bar of 3.5% and 19% for predicting no change", "least_change_taken_as_resolved": "7%"}, "dielectric constant κ": {"bar": "missed, with an error in a change of 37% (45% among films), against a bar of 15% and 90% for predicting no change", "least_change_taken_as_resolved": "57%"}, "Tauc gap": {"bar": "missed, with an error in a change of 23%, against a bar of 9% and 39% for predicting no change", "least_change_taken_as_resolved": "26%"}, "mean bond length": {"bar": "missed, with an error in a change of 2.7% among films, against a bar of 2% and 22% for predicting no change", "least_change_taken_as_resolved": "4%"}, "mean coordination number": {"bar": "missed, with an error in a change of 13% (15% among films), against a bar of 10% and 69% for predicting no change", "least_change_taken_as_resolved": "17%"}}}, "atoms_in_the_cell": {"O": 67, "Ta": 10, "Ti": 21}, "density_g_per_cm3": 5.617, "youngs_modulus_gpa": 108.899, "mean_coordination": 5.742, "mean_bond_length_angstrom": 1.948, "formation_energy_ev_per_atom": -3.202, "static_dielectric_constant": 28.687, "refractive_index": 2.36, "tauc_gap_ev": 3.988, "bulk_modulus_gpa": 108.669, "shear_modulus_gpa": 40.848, "electronic_dielectric_constant": 5.263, "hse06_gap_between_levels_at_gamma_ev": 4.146, "failures": [], "structure_from_the_learned_potential": {"cubic_cell_side_angstrom": 10.523, "positions_angstrom": {"O": [[2.321, 7.175, 2.847], [0.742, 8.606, 9.952], [3.771, 4.937, 4.742], [9.317, 7.941, 6.529], [6.039, 3.73, 3.546], [1.067, 6.213, 5.078], [9.602, 2.584, 3.391], [1.561, 3.61, 4.632], [7.38, 1.621, 4.206], [6.962, 0.515, 1.888], [4.92, 6.032, 9.65], [2.806, 4.558, 7.341], [3.729, 8.883, 8.874], [5.918, 3.809, 8.695], [7.385, 9.476, 4.901], [3.421, 4.043, 9.878], [2.218, 6.436, 0.208], [7.611, 2.884, 1.736], [4.339, 0.839, 1.334], [6.68, 7.14, 5.759], [8.185, 2.113, 6.986], [7.076, 7.6, 8.865], [4.716, 7.053, 1.313], [9.172, 0.196, 5.952], [2.517, 2.094, 8.18], [3.45, 2.321, 5.909], [9.824, 1.272, 0.921], [8.707, 7.643, 3.837], [5.443, 6.754, 3.653], [0.746, 9.079, 5.07], [5.832, 9.24, 10.444], [1.525, 1.113, 3.537], [3.836, 7.868, 5.151], [0.077, 3.333, 7.299], [7.09, 1.602, 9.97], [3.399, 4.794, 2.234], [5.341, 3.244, 0.83], [3.219, 9.052, 1.245], [4.472, 1.914, 3.697], [0.652, 3.479, 9.821], [10.346, 7.358, 1.774], [4.42, 6.743, 7.293], [5.395, 10.363, 6.286], [5.606, 9.146, 3.06], [8.379, 3.574, 9.034], [0.93, 9.886, 1.57], [8.574, 5.127, 2.897], [8.238, 5.46, 7.595], [5.854, 2.238, 6.344], [9.397, 10.283, 3.175], [7.367, 10.291, 7.8], [0.271, 5.969, 7.86], [2.998, 10.265, 6.519], [1.982, 2.331, 1.495], [8.734, 9.691, 10.213], [5.509, 4.688, 6.476], [1.866, 7.971, 7.313], [10.472, 0.734, 8.67], [4.77, 0.776, 8.897], [9.669, 5.623, 10.445], [0.981, 1.332, 6.026], [7.868, 4.128, 5.476], [7.212, 5.528, 0.379], [7.391, 7.633, 1.651], [0.831, 4.646, 2.505], [3.083, 9.859, 3.587], [2.291, 0.564, 10.316]], "Ta": [[10.471, 10.348, 10.331], [9.367, 9.219, 4.654], [1.476, 7.971, 1.059], [8.785, 6.285, 1.528], [9.94, 4.637, 8.877], [2.116, 5.405, 3.64], [6.181, 7.202, 0.05], [2.243, 2.577, 10.005], [5.72, 1.97, 2.228], [7.145, 0.661, 5.957]], "Ti": [[4.45, 4.979, 8.12], [7.123, 10.379, 9.538], [4.924, 6.354, 5.445], [3.697, 5.511, 0.651], [4.091, 10.102, 10.135], [4.079, 8.258, 3.047], [6.837, 7.973, 3.757], [7.909, 3.6, 3.824], [4.811, 3.267, 4.918], [1.896, 3.18, 6.592], [10.035, 1.498, 7.083], [4.299, 1.061, 7.104], [6.915, 3.369, 10.402], [7.243, 3.739, 7.266], [0.847, 2.845, 3.074], [3.524, 8.439, 7.103], [8.606, 1.207, 2.278], [1.938, 10.478, 4.983], [7.772, 7.163, 7.232], [2.524, 0.425, 1.987], [0.526, 7.129, 6.505]]}}, "structure_relaxed_by_dft": {"cubic_cell_side_angstrom": 10.474, "positions_angstrom": {"O": [[2.335, 7.147, 2.834], [0.757, 8.57, 9.88], [3.735, 4.913, 4.708], [9.298, 7.929, 6.499], [5.971, 3.716, 3.521], [1.06, 6.195, 5.054], [9.522, 2.547, 3.395], [1.525, 3.592, 4.561], [7.27, 1.589, 4.172], [6.934, 0.499, 1.84], [4.915, 6.042, 9.587], [2.787, 4.537, 7.259], [3.788, 8.845, 8.809], [5.885, 3.821, 8.662], [7.325, 9.405, 4.895], [3.427, 4.044, 9.766], [2.226, 6.371, 0.189], [7.575, 2.867, 1.732], [4.31, 0.835, 1.312], [6.68, 7.069, 5.747], [8.08, 2.08, 6.991], [7.1, 7.581, 8.847], [4.693, 7.007, 1.317], [9.09, 0.207, 5.91], [2.484, 2.087, 8.096], [3.367, 2.278, 5.826], [9.849, 1.313, 0.946], [8.68, 7.575, 3.815], [5.463, 6.68, 3.619], [0.752, 9.061, 5.052], [5.822, 9.217, 10.41], [1.503, 1.138, 3.507], [3.878, 7.851, 5.095], [0.038, 3.343, 7.255], [7.053, 1.601, 9.916], [3.345, 4.718, 2.208], [5.298, 3.237, 0.837], [3.223, 9.009, 1.219], [4.439, 1.862, 3.685], [0.689, 3.481, 9.773], [10.337, 7.33, 1.79], [4.429, 6.704, 7.233], [5.303, 10.239, 6.357], [5.585, 9.104, 3.031], [8.344, 3.565, 9.019], [0.944, 9.825, 1.59], [8.54, 5.079, 2.932], [8.232, 5.429, 7.564], [5.752, 2.176, 6.339], [9.351, 10.208, 3.146], [7.338, 10.209, 7.784], [0.294, 5.984, 7.852], [2.923, 10.234, 6.503], [1.994, 2.329, 1.464], [8.739, 9.656, 10.227], [5.472, 4.626, 6.418], [1.952, 7.945, 7.233], [10.413, 0.757, 8.621], [4.671, 0.866, 8.907], [9.63, 5.597, 10.435], [0.925, 1.363, 5.982], [7.815, 4.085, 5.466], [7.177, 5.502, 0.417], [7.374, 7.618, 1.654], [0.767, 4.641, 2.465], [3.06, 9.824, 3.573], [2.233, 0.539, 10.25]], "Ta": [[0.016, 10.326, 10.291], [9.326, 9.163, 4.649], [1.503, 7.92, 1.031], [8.776, 6.265, 1.58], [9.903, 4.638, 8.847], [2.082, 5.364, 3.611], [6.172, 7.18, 0.056], [2.268, 2.559, 9.939], [5.692, 1.945, 2.233], [7.044, 0.604, 5.964]], "Ti": [[4.415, 4.953, 8.092], [7.15, 10.323, 9.541], [4.934, 6.294, 5.404], [3.715, 5.467, 0.654], [4.084, 10.056, 10.09], [4.048, 8.221, 3.048], [6.815, 7.925, 3.714], [7.844, 3.564, 3.808], [4.769, 3.237, 4.905], [1.834, 3.191, 6.506], [9.937, 1.508, 7.052], [4.194, 1.088, 7.104], [6.893, 3.368, 10.379], [7.204, 3.729, 7.241], [0.796, 2.827, 2.978], [3.617, 8.436, 7.028], [8.58, 1.18, 2.26], [1.917, 0.003, 4.967], [7.771, 7.138, 7.205], [2.517, 0.423, 1.988], [0.571, 7.127, 6.491]]}}, "run_times": ["melt and quench on the learned potential PET-MAD-S 1.6 (with VASP's single points, to correct its pressure), 6 runs (98 to 101 atoms): 7,466 to 9,910 s each on 4 vCPUs (AMD EPYC).", "r²SCAN+rVV10 relaxation in VASP, 6 runs (98 to 101 atoms): 348 to 2,146 s each on 16 vCPUs (AMD EPYC, Intel Xeon).", "r²SCAN response to a field in VASP, 4 runs (98 to 101 atoms): 1,794 to 2,245 s each on 16 vCPUs (AMD EPYC, Intel Xeon).", "r²SCAN+rVV10 force constants in VASP, 4 runs (98 to 101 atoms): 649 to 1,600 s each on 16 vCPUs (AMD EPYC, Intel Xeon).", "r²SCAN+rVV10 elastic constants in VASP, 6 runs (98 to 101 atoms): 1,229 to 3,442 s each on 16 vCPUs (AMD EPYC, Intel Xeon).", "HSE06 levels in VASP, 4 runs (98 to 101 atoms): 286 to 361 s each on 16 vCPUs (AMD EPYC).", "r²SCAN optical spectrum in VASP, 4 runs (98 to 101 atoms): 700 to 1,177 s each on 16 vCPUs (AMD EPYC)."]}